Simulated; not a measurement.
{"series": "Loss of OiPr from B(OiPr)Z2 as a radical, in the gas", "what_changes": "the ligand Z, which stays", "about": "These values are gathered from the members' own records, and the series may have further members that aren't given here. A pair of members is compared in the methods that have both. The methods disagree on it if two put it in opposite orders, each by more than any stated margin, and it's otherwise too close to tell if one is within that margin. Signs are counted likewise. A percentage is null where the mean size is within the margin. Agreement between methods doesn't show that they're right.", "quantities": [{"quantity": "the reaction's enthalpy at 298 K, in kJ/mol", "methods_and_checks": ["Single points, in Gaussian bases, on PBE0-D3(BJ) structures, with shared vibrational and spin–orbit terms. CCSD(T) is in a triple-zeta basis, with MP2's correction to quadruple zeta. A member may never have been made. The check that follows covers only the members that are marked as within it. On 36 measured main-group bond enthalpies (nearly all to H, halogens or alkyls, and none of them to Ga or In), ωB97M-V is off by a mean of 10 kJ/mol (3.1%), and passes the marks that were set beforehand."], "members": [{"member": "BH2(OiPr) (Z = H)", "ωB97M-V": 596.3, "PBE0-D3(BJ)": 575.2, "r²SCAN-D4": 563.1, "ωB97M(2)": 597.8, "CCSD(T)": 594.7}, {"member": "BMe2(OiPr) (Z = Me)", "ωB97M-V": 578.1, "PBE0-D3(BJ)": 551.3, "r²SCAN-D4": 539.1, "ωB97M(2)": 581.4, "CCSD(T)": 581.3}, {"member": "BCl2(OiPr) (Z = Cl)", "ωB97M-V": 579.8, "PBE0-D3(BJ)": 552.1, "r²SCAN-D4": 538.5, "ωB97M(2)": 580.8, "CCSD(T)": 577.7}, {"member": "B(NMe2)2(OiPr) (Z = NMe2, dimethylamido)", "ωB97M-V": 542.2, "PBE0-D3(BJ)": 510.5, "r²SCAN-D4": 499.5, "ωB97M(2)": 540.1, "CCSD(T)": 540.2}, {"member": "B(OiPr)3 (Z = OiPr, isopropoxo)", "ωB97M-V": 574.2, "PBE0-D3(BJ)": 542.4, "r²SCAN-D4": 533.0, "ωB97M(2)": 571.7, "CCSD(T)": 574.2}], "agreement": {"margin": 4.0, "all methods": {"on_each_member's_sign": {"agree": 5, "disagree": 0}, "on_each_pair's_order": {"agree": 7, "disagree": 0, "too_close_to_tell": 3}}, "PBE0-D3(BJ) against ωB97M-V": {"on_each_member's_sign": {"agree": 5, "disagree": 0}, "on_each_pair's_order": {"agree": 8, "disagree": 0, "too_close_to_tell": 2}, "mean_difference": -27.8, "mean_absolute_difference_as_percent_of_the_mean_size": 4.8, "mean_absolute_difference_in_changes_between_members_as_percent_of_their_mean_size": 23.1}, "r²SCAN-D4 against ωB97M-V": {"on_each_member's_sign": {"agree": 5, "disagree": 0}, "on_each_pair's_order": {"agree": 8, "disagree": 0, "too_close_to_tell": 2}, "mean_difference": -39.5, "mean_absolute_difference_as_percent_of_the_mean_size": 6.9, "mean_absolute_difference_in_changes_between_members_as_percent_of_their_mean_size": 18.7}, "ωB97M(2) against ωB97M-V": {"on_each_member's_sign": {"agree": 5, "disagree": 0}, "on_each_pair's_order": {"agree": 8, "disagree": 0, "too_close_to_tell": 2}, "mean_difference": 0.24, "mean_absolute_difference_as_percent_of_the_mean_size": 0.4, "mean_absolute_difference_in_changes_between_members_as_percent_of_their_mean_size": 13.4}, "CCSD(T) against ωB97M-V": {"on_each_member's_sign": {"agree": 5, "disagree": 0}, "on_each_pair's_order": {"agree": 7, "disagree": 0, "too_close_to_tell": 3}, "mean_difference": -0.5, "mean_absolute_difference_as_percent_of_the_mean_size": 0.3, "mean_absolute_difference_in_changes_between_members_as_percent_of_their_mean_size": 11.1}}}, {"quantity": "the length of the bond that breaks, in Å", "methods_and_checks": ["Relaxed in PBE0-D3(BJ), in the DFT code. On 33 measured gas-phase bond lengths, PBE0-D3(BJ) is off by a mean of 0.009 Å (0.5%), and passes the marks that were set beforehand."], "members": [{"member": "BH2(OiPr) (Z = H)", "PBE0-D3(BJ)": 1.337}, {"member": "BMe2(OiPr) (Z = Me)", "PBE0-D3(BJ)": 1.358}, {"member": "BCl2(OiPr) (Z = Cl)", "PBE0-D3(BJ)": 1.329}, {"member": "B(NMe2)2(OiPr) (Z = NMe2, dimethylamido)", "PBE0-D3(BJ)": 1.386}, {"member": "B(OiPr)3 (Z = OiPr, isopropoxo)", "PBE0-D3(BJ)": 1.364}]}]}